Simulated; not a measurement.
{"step": "SiO* → O* + Si*", "face": "NiSi₂(111)", "about": "Part of a survey of atoms and small clusters of C, B, Si and P, some with N or O, which a precursor or co-reactant might leave in the thermal atomic layer deposition of NiSi2 on itself. The slab was cut from the crystal at rev-vdW-DF2's lattice (a = 5.437 Å), and is 10.9 Å thick, with its lowest 50% of atoms held and Si outermost. In rev-vdW-DF2 it had the lowest surface energy of 18 endings of 9 low-index faces that aren't polar, each in its smallest cell, at chemical potentials midway between those of the film's equilibria with its two neighbouring solids. In rev-vdW-DF2's tests of this slab with Cl, CO and an adatom, a finer k-mesh than the energies' moved an energy of adsorption by up to 0.02 eV (2.5%), a wider cell (where the site was the same) by 0.009 eV (1.1%), and more held layers by 0.01 eV (1.2%), where the percentages are of those energies' mean size.", "method": "Plane-wave PAW DFT in our DFT code. rev-vdW-DF2 made the structures and vibrations, from starts that learned potentials proposed, and r²SCAN+rVV10, optB88-vdW and RPBE are single points on those structures. optB88-vdW is close kin to rev-vdW-DF2, so their agreement shows little, and RPBE has no dispersion, so it binds large fragments too weakly. A star marks what is adsorbed. Each fragment is alone in its cell on a clean face, where a film that grows is crowded and rough. Energies are electronic, with no zero-point energy unless they say so. The slab is Ni36Si72, with its lowest 54 atoms held, in a cell of 1.15 nm² by 25 Å, with a dipole correction. Its k-mesh is 2×2 shifted for structures and 3×3 shifted for energies, which are extrapolated from a Gaussian smearing of 0.2 eV. Each energy had a search for lower electronic states. rev-vdW-DF2's also tested for a magnet, and the other methods have spin only where it found one. Wavenumbers are with the slab held still, so by the reduced mass the stretch of a bond to one of its atoms is too low, by up to about half where that atom is much the lighter. Reactants and products are each at their lowest found, and apart, from runs that aren't among those timed here. Free molecules and solids were relaxed in rev-vdW-DF2 too, in cells and meshes of their own, and each method has one cutoff for them and the slab. Atoms count as bonded within 1.22 times the sum of their covalent radii plus 0.1 Å, and hollows of different stacking aren't told apart.", "search": "The learned potential PET-MAD began 18 scans and 40 guesses with the bonds half made, and refined the lowest, which it also tried at 24 other places. Another learned potential climbed from 32 copies of the lowest tops. DFT tried 3 of the lowest paths, and a lower one may exist. Moves between sites and conformers are taken to be faster than the step. One calculator jumped between all these structures, which is the likely cause of any warning on its trajectory's energy.", "known_errors": ["Against 15 barriers of small molecules on Ru, Rh, Ir and NiAl, derived from measurements (three are those of functionals that match molecular beams, one of them RPBE), the mean absolute error was 0.41 eV (46% of the mean size) in rev-vdW-DF2, 0.50 (55%) in r²SCAN+rVV10, 0.35 (39%) in optB88-vdW and 0.16 (18%) in RPBE. On average rev-vdW-DF2 put the 7 from the gas 0.56 eV (77%) too low, the 5 splittings on the surface 0.29 eV (31%) too low and the 3 recombinations 0.28 eV (22%) too high. In rev-vdW-DF2, 29 differences between them of over 0.2 eV (0.87 on average) were 58% off, and 86% had the right sign. So rev-vdW-DF2 missed our pass mark (0.2 eV and 25%, with differences under 50% off and 85% right in sign). RPBE met it. Trends between faces are barely tested. No measured case had a halogen, a precursor or a large ligand, or was on Mo or a silicide.", "No measured case had B, Si, P, a bare cluster or a C–C scission, and the error in an energy of formation grows with each atom.", "A random 162 steps were searched again on PET-MAD alone, about three times as hard and from another seed. In rev-vdW-DF2 its top was over 0.1 eV lower (about 14% of a typical barrier) in 24, and that much higher in 11. Only 10 of the lower ones were converged saddles that lead to the products, and those were at most 0.5 eV lower.", "As a test of the program alone, VASP made r²SCAN+rVV10 single points on the same structures for 1099 steps of smaller fragments without spin. Its barriers differed from our DFT code's by a mean 0.004 eV (0.6% of their mean size), and by at most 0.03."], "outcome": "The top is a saddle that was converged on DFT's forces, with a negative curvature along its mode. DFT relaxations from its two sides gave the structures before and after it. Those could stop at 0.05 eV/Å, so either may be a shelf and no true minimum.", "top_above_the_reactants_eV": {"rev-vdW-DF2": 1.61, "r²SCAN+rVV10": 1.9, "optB88-vdW": 1.55, "RPBE": 1.56, "range": "0.35 eV, 21% of their mean size (0.35 eV without RPBE)"}, "top_above_the_free_molecule_eV": {"rev-vdW-DF2": -0.96, "r²SCAN+rVV10": -1.08, "optB88-vdW": -0.99, "RPBE": -0.56, "range": "0.52 eV, 58% of their mean size (0.12 eV without RPBE)", "signs": "agree"}, "reaction_energy_eV": {"rev-vdW-DF2": 1.06, "r²SCAN+rVV10": 1.23, "optB88-vdW": 0.99, "RPBE": 0.88, "range": "0.35 eV, 34% of their mean size (0.24 eV without RPBE)", "signs": "agree"}, "rates": {"about": "By transition-state theory, at kT/h over the highest in free energy of the top and the two sides, with no tunnelling, diffusion or count of equivalent paths. Where two fragments meet, a constant is per site, and is to be multiplied by both coverages. The adsorbate's atoms vibrate harmonically on a rigid slab, with imaginary modes and those under 50 cm⁻¹ raised to that, which understates the entropy of what is loosely bound.", "°C": [200, 300, 400], "forward": {"rev-vdW-DF2_zero_point_change_to_the_top_eV": -0.03, "rev-vdW-DF2_prefactor_over_the_top_at_300_°C_per_s": "1.6e+13", "log10_rate_constant_per_s": {"rev-vdW-DF2": [-3.6, -0.6, 1.5], "r²SCAN+rVV10": [-6.7, -3.2, -0.7], "optB88-vdW": [-2.9, -0.1, 1.9], "RPBE": [-3.1, -0.2, 1.8], "range": [3.8, 3.1, 2.6], "range_without_RPBE": [3.8, 3.1, 2.6]}}, "backward": {"rev-vdW-DF2_zero_point_change_to_the_top_eV": -0.02, "rev-vdW-DF2_prefactor_over_the_top_at_300_°C_per_s": "3.6e+12", "log10_rate_constant_per_s": {"rev-vdW-DF2": [6.9, 7.9, 8.6], "r²SCAN+rVV10": [5.6, 6.9, 7.7], "optB88-vdW": [6.8, 7.8, 8.6], "RPBE": [5.5, 6.7, 7.6], "range": [1.4, 1.2, 1.0], "range_without_RPBE": [1.3, 1.0, 0.9]}}, "from_the_gas": {"about": "Of an ideal gas that is trapped at every collision, and then either leaves or takes this step, on 15 sites a nm².", "collisions_per_site_and_s_at_10_Pa": [12000.0, 11000.0, 10000.0], "log10_chance_per_collision": {"rev-vdW-DF2": [0.0, 0.0, 0.0], "r²SCAN+rVV10": [0.0, 0.0, 0.0], "optB88-vdW": [0.0, 0.0, 0.0], "RPBE": [0.0, 0.0, -0.1], "range": [0.0, 0.0, 0.1], "range_without_RPBE": [0.0, 0.0, 0.0]}}}, "in_rev-vdW-DF2": {"apart": {"SiO*": "O to 1 Si; Si to 1 Ni and 3 Si", "O*": "O to 1 Si", "Si*": "Si to 1 Ni and 3 Si"}, "along_the_path": {"before": {"eV_against_the_top_on_the_structures_mesh": -1.27, "parting_O1–Si2_Å": 1.69, "bonded": "O to 1 Si; Si to 2 Si"}, "top": {"eV_against_the_top_on_the_structures_mesh": 0.0, "parting_O1–Si2_Å": 2.85, "bonded": "O to 1 Si; Si to 1 Ni and 2 Si"}, "after": {"eV_against_the_top_on_the_structures_mesh": -0.4, "parting_O1–Si2_Å": 4.5, "bonded": "O to 1 Si; Si to 1 Ni and 3 Si"}}, "at_the_top": {"bonds_to_the_slab_Å": {"O1–Si(s)": [1.58], "Si2–Si(s)": [2.48, 2.48], "Si2–Ni(s)": [2.55]}, "bader_charge_e": -1.02, "bader_charges_e": {"O1": -1.36, "Si2": 0.34}, "work_function_eV": {"clean": 4.74, "with_it": 5.31}, "d_band_centre_of_the_bonded_atoms_when_clean_eV": -2.67, "largest_move_of_a_slab_atom_Å": 0.27, "wavenumbers_cm-1": "149i 106 130 208 257 781", "structure_Å": "O1 0.00 0.00 1.60; Si2 0.00 2.85 1.61; Si(s) 0.00 -0.72 0.19; Ni(s) 0.00 3.49 -0.85; Si(s) -1.90 2.41 0.07; Si(s) 1.90 2.41 0.08"}}, "notes": ["No barrier was sought between the gas and its adsorbed state."], "run_times": ["a search for a fragment's poses with the learned potential PET-MAD (110 atoms): 179 s on 16 vCPUs (AMD EPYC).", "a search for a step's saddles with the learned potential PET-MAD (110 atoms): 1,132 s on 16 vCPUs (Intel Xeon).", "rev-vdW-DF2 search for a saddle and its ends in our DFT code, with the learned potential PET-MAD choosing the steps, 2 runs (110 atoms): 444 to 867 s each on 16 vCPUs (AMD EPYC).", "rev-vdW-DF2 relaxation of a slab in our DFT code (108 atoms): 33 s on 16 vCPUs (AMD EPYC).", "rev-vdW-DF2 single point on a slab in our DFT code, with a search for lower electronic states, 3 runs (108 to 110 atoms): 17 to 482 s each on 16 vCPUs (AMD EPYC, Intel Xeon).", "r²SCAN+rVV10 single point on a slab in our DFT code, with a search for lower electronic states, 2 runs (108 to 110 atoms): 141 to 366 s each on 16 vCPUs (AMD EPYC, Intel Xeon).", "optB88-vdW single point on a slab in our DFT code, with a search for lower electronic states, 2 runs (108 to 110 atoms): 29 to 40 s each on 16 vCPUs (AMD EPYC).", "RPBE single point on a slab in our DFT code, with a search for lower electronic states, 2 runs (108 to 110 atoms): 36 s each on 16 vCPUs (AMD EPYC).", "searches for saddles and their ends with a learned potential, and not DFT (110 atoms): 27 s on one shared H100.", "rev-vdW-DF2 force constants of an adsorbate by finite differences in our DFT code (110 atoms): 143 s on 16 vCPUs (AMD EPYC)."]}